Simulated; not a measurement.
{"series": "Ge on Zn in InGaZnO₄", "what_changes": "the dopant's concentration, and with it the shape of its ordered array", "about": "These values are gathered from the members' own records, and the series may have further members that aren't given here. A pair of members is compared in the methods that have both. The methods disagree on it if two put it in opposite orders, each by more than any stated margin, and it's otherwise too close to tell if one is within that margin. Signs are counted likewise. A percentage is null where the mean size is within the margin. Agreement between methods doesn't show that they're right.", "quantities": [{"quantity": "free electrons for each dopant, with holes negative", "methods_and_checks": ["Plane-wave PAW calculations in VASP 6.6.1 (our patched build) of ordered supercells with the undoped lattice, on r²SCAN's structures (with rVV10 in a layered host), with no spin–orbit coupling. Our own script unfolds their bands onto the host's."], "members": [{"member": "4% of the Zn sites (4.9×10²⁰ cm⁻³)", "r²SCAN": 2.0, "TASK": 2.0, "LAK": 2.0}, {"member": "6.25% of the Zn sites (7.7×10²⁰ cm⁻³)", "r²SCAN": 2.0, "TASK": 2.0, "LAK": 2.0}, {"member": "11.1% of the Zn sites (1.4×10²¹ cm⁻³)", "HSE06": 2.0, "r²SCAN": 2.0, "TASK": 2.0, "LAK": 2.0}, {"member": "25% of the Zn sites (3.1×10²¹ cm⁻³)", "note": "It lowers its site's symmetry to the point group m. Here the host is distorted throughout the cell, which changes its bands too. In HSE06, r²SCAN, TASK and LAK a band edge isn't well defined.", "HSE06": 0.0, "r²SCAN": 0.0, "TASK": 0.0, "LAK": 0.0}], "agreement": {"margin": 0.15, "all methods": {"on_each_member's_sign": {"agree": 3, "disagree": 0, "too_close_to_tell": 1}, "on_each_pair's_order": {"agree": 3, "disagree": 0, "too_close_to_tell": 3}}, "TASK against r²SCAN": {"on_each_member's_sign": {"agree": 3, "disagree": 0, "too_close_to_tell": 1}, "on_each_pair's_order": {"agree": 3, "disagree": 0, "too_close_to_tell": 3}, "mean_difference": 0.0, "mean_absolute_difference_as_percent_of_the_mean_size": 0.0, "mean_absolute_difference_in_changes_between_members_as_percent_of_their_mean_size": 0.0}, "LAK against r²SCAN": {"on_each_member's_sign": {"agree": 3, "disagree": 0, "too_close_to_tell": 1}, "on_each_pair's_order": {"agree": 3, "disagree": 0, "too_close_to_tell": 3}, "mean_difference": 0.0, "mean_absolute_difference_as_percent_of_the_mean_size": 0.0, "mean_absolute_difference_in_changes_between_members_as_percent_of_their_mean_size": 0.0}, "HSE06 against r²SCAN": {"on_each_member's_sign": {"agree": 1, "disagree": 0, "too_close_to_tell": 1}, "on_each_pair's_order": {"agree": 1, "disagree": 0}, "mean_difference": 0.0, "mean_absolute_difference_as_percent_of_the_mean_size": 0.0, "mean_absolute_difference_in_changes_between_members_as_percent_of_their_mean_size": 0.0}}}, {"quantity": "the change in the gap between the host's band edges, at the undoped lattice, in eV", "methods_and_checks": ["Plane-wave PAW calculations in VASP 6.6.1 (our patched build) of ordered supercells with the undoped lattice, on r²SCAN's structures (with rVV10 in a layered host), with no spin–orbit coupling. Our own script unfolds their bands onto the host's. None of these functionals has the carriers' dynamical screening, which narrows a real doped crystal's gap, and only the hybrid has part of their exchange. The gap's narrowing by carriers missed our check: for Si in β-Ga₂O₃ and Zn in GaAs, HSE06 gave only about 12% of that inferred from measurements, and the meta-GGAs about 5%. For 11 isovalent dopants in tetrahedral hosts and In₂O₃, HSE06's change of gap, with the lattice free, always had the measured sign, and a median error of 0.02 eV, or 18% (15 to 34% in the meta-GGAs). It missed our check on the differences between one host's dopants. The array's shape matters. For 147 dopants in two shapes of cell, scaled to one concentration, r²SCAN's change of gap differed by a median of 0.012 eV (28% of it), and for one in ten by over 0.04 eV, or more than its own size. The edges are the host's own, at 0.33 of the way from Γ to Z and at Γ, and each is the mean of any states that the dopant splits, at one k-point of the cell. Its own states, a split-off one or another valley may lie further into the gap."], "members": [{"member": "4% of the Zn sites (4.9×10²⁰ cm⁻³)", "r²SCAN": -0.053, "TASK": -0.081, "LAK": -0.045}, {"member": "6.25% of the Zn sites (7.7×10²⁰ cm⁻³)", "r²SCAN": -0.038, "TASK": -0.087, "LAK": -0.027}, {"member": "11.1% of the Zn sites (1.4×10²¹ cm⁻³)", "HSE06": -0.256, "r²SCAN": -0.026, "TASK": -0.09, "LAK": -0.004}, {"member": "25% of the Zn sites (3.1×10²¹ cm⁻³)", "note": "It lowers its site's symmetry to the point group m. Here the host is distorted throughout the cell, which changes its bands too. In HSE06, r²SCAN, TASK and LAK a band edge isn't well defined."}], "agreement": {"margin": 0.01, "all methods": {"on_each_member's_sign": {"agree": 2, "disagree": 0, "too_close_to_tell": 1}, "on_each_pair's_order": {"agree": 0, "disagree": 0, "too_close_to_tell": 3}}, "TASK against r²SCAN": {"on_each_member's_sign": {"agree": 3, "disagree": 0}, "on_each_pair's_order": {"agree": 0, "disagree": 0, "too_close_to_tell": 3}, "mean_difference": -0.047, "mean_absolute_difference_as_percent_of_the_mean_size": 120.5, "mean_absolute_difference_in_changes_between_members_as_percent_of_their_mean_size": 133.3}, "LAK against r²SCAN": {"on_each_member's_sign": {"agree": 2, "disagree": 0, "too_close_to_tell": 1}, "on_each_pair's_order": {"agree": 3, "disagree": 0}, "mean_difference": 0.0137, "mean_absolute_difference_as_percent_of_the_mean_size": 35.0, "mean_absolute_difference_in_changes_between_members_as_percent_of_their_mean_size": 51.9}}}, {"quantity": "the change in the gap once the lattice is free, in eV", "methods_and_checks": ["Plane-wave PAW calculations in VASP 6.6.1 (our patched build) of ordered supercells with the undoped lattice, on r²SCAN's structures (with rVV10 in a layered host), with no spin–orbit coupling. Our own script unfolds their bands onto the host's. None of these functionals has the carriers' dynamical screening, which narrows a real doped crystal's gap, and only the hybrid has part of their exchange. The gap's narrowing by carriers missed our check: for Si in β-Ga₂O₃ and Zn in GaAs, HSE06 gave only about 12% of that inferred from measurements, and the meta-GGAs about 5%. For 11 isovalent dopants in tetrahedral hosts and In₂O₃, HSE06's change of gap, with the lattice free, always had the measured sign, and a median error of 0.02 eV, or 18% (15 to 34% in the meta-GGAs). It missed our check on the differences between one host's dopants. The array's shape matters. For 147 dopants in two shapes of cell, scaled to one concentration, r²SCAN's change of gap differed by a median of 0.012 eV (28% of it), and for one in ten by over 0.04 eV, or more than its own size. The edges are the host's own, at 0.33 of the way from Γ to Z and at Γ, and each is the mean of any states that the dopant splits, at one k-point of the cell. Its own states, a split-off one or another valley may lie further into the gap. To that is added the undoped host's change of gap, in r²SCAN, under the strain that would free the doped cell."], "members": [{"member": "4% of the Zn sites (4.9×10²⁰ cm⁻³)", "r²SCAN": -0.072, "TASK": -0.1, "LAK": -0.064}, {"member": "6.25% of the Zn sites (7.7×10²⁰ cm⁻³)", "r²SCAN": -0.067, "TASK": -0.115, "LAK": -0.055}, {"member": "11.1% of the Zn sites (1.4×10²¹ cm⁻³)", "HSE06": -0.304, "r²SCAN": -0.074, "TASK": -0.138, "LAK": -0.052}, {"member": "25% of the Zn sites (3.1×10²¹ cm⁻³)", "note": "It lowers its site's symmetry to the point group m. Here the host is distorted throughout the cell, which changes its bands too. In HSE06, r²SCAN, TASK and LAK a band edge isn't well defined."}], "agreement": {"margin": 0.01, "all methods": {"on_each_member's_sign": {"agree": 3, "disagree": 0}, "on_each_pair's_order": {"agree": 0, "disagree": 1, "too_close_to_tell": 2}}, "TASK against r²SCAN": {"on_each_member's_sign": {"agree": 3, "disagree": 0}, "on_each_pair's_order": {"agree": 0, "disagree": 0, "too_close_to_tell": 3}, "mean_difference": -0.0467, "mean_absolute_difference_as_percent_of_the_mean_size": 65.7, "mean_absolute_difference_in_changes_between_members_as_percent_of_their_mean_size": null}, "LAK against r²SCAN": {"on_each_member's_sign": {"agree": 3, "disagree": 0}, "on_each_pair's_order": {"agree": 0, "disagree": 0, "too_close_to_tell": 3}, "mean_difference": 0.014, "mean_absolute_difference_as_percent_of_the_mean_size": 19.7, "mean_absolute_difference_in_changes_between_members_as_percent_of_their_mean_size": null}}}, {"quantity": "the Fermi level's depth into the conduction band, in eV", "methods_and_checks": ["Plane-wave PAW calculations in VASP 6.6.1 (our patched build) of ordered supercells with the undoped lattice, on r²SCAN's structures (with rVV10 in a layered host), with no spin–orbit coupling. Our own script unfolds their bands onto the host's. The rise of the absorption edge, or of the Fermi level over the valence edge, missed our check: for 10 donors in oxides and GaN, HSE06's was always above the measured one, by a median of 0.24 eV, or 82%, and the meta-GGAs' by 0.23 to 0.29 eV. It had the right order in 39 of the 41 pairs of one lab's samples that differ by over 0.05 eV. Between two shapes of cell, for 120 donors and acceptors in r²SCAN, the dopant's effect on the Fermi level differed by a median of 0.006 eV (2% of its depth), and for one in ten by over 0.04 eV (9%). Its effect on the mass differed by under 4% of the mass for nine in ten."], "members": [{"member": "4% of the Zn sites (4.9×10²⁰ cm⁻³)", "r²SCAN": 1.137, "TASK": 1.057, "LAK": 1.105}, {"member": "6.25% of the Zn sites (7.7×10²⁰ cm⁻³)", "r²SCAN": 1.423, "TASK": 1.341, "LAK": 1.392}, {"member": "11.1% of the Zn sites (1.4×10²¹ cm⁻³)", "HSE06": 1.978, "r²SCAN": 1.868, "TASK": 1.785, "LAK": 1.838}], "agreement": {"margin": 0.03, "all methods": {"on_each_member's_sign": {"agree": 3, "disagree": 0}, "on_each_pair's_order": {"agree": 3, "disagree": 0}}, "TASK against r²SCAN": {"on_each_member's_sign": {"agree": 3, "disagree": 0}, "on_each_pair's_order": {"agree": 3, "disagree": 0}, "mean_difference": -0.0817, "mean_absolute_difference_as_percent_of_the_mean_size": 5.5, "mean_absolute_difference_in_changes_between_members_as_percent_of_their_mean_size": 0.4}, "LAK against r²SCAN": {"on_each_member's_sign": {"agree": 3, "disagree": 0}, "on_each_pair's_order": {"agree": 3, "disagree": 0}, "mean_difference": -0.031, "mean_absolute_difference_as_percent_of_the_mean_size": 2.1, "mean_absolute_difference_in_changes_between_members_as_percent_of_their_mean_size": 0.3}}}, {"quantity": "the electrons' optical mass, in free electron masses", "methods_and_checks": ["Plane-wave PAW calculations in VASP 6.6.1 (our patched build) of ordered supercells with the undoped lattice, on r²SCAN's structures (with rVV10 in a layered host), with no spin–orbit coupling. Our own script unfolds their bands onto the host's. The masses missed our check against measured plasma energies: for 10 pairs of host and dopant, HSE06's median error was 32%, and the meta-GGAs' 19 to 34%. In HSE06, Mo in In₂O₃ got no mass, and counts as a miss. P in Ge was within 1%, Sn in In₂O₃ about 10% too light, C in GaAs 45% too heavy, and Nb in SrTiO₃ 65% too light. Two labs' masses for Al in ZnO themselves differ by a factor of 1.8. Between two shapes of cell, for 120 donors and acceptors in r²SCAN, the dopant's effect on the Fermi level differed by a median of 0.006 eV (2% of its depth), and for one in ten by over 0.04 eV (9%). Its effect on the mass differed by under 4% of the mass for nine in ten."], "members": [{"member": "4% of the Zn sites (4.9×10²⁰ cm⁻³)", "r²SCAN": 0.397, "TASK": 0.396, "LAK": 0.398}, {"member": "6.25% of the Zn sites (7.7×10²⁰ cm⁻³)", "r²SCAN": 0.494, "TASK": 0.501, "LAK": 0.493}, {"member": "11.1% of the Zn sites (1.4×10²¹ cm⁻³)", "HSE06": 0.566, "r²SCAN": 0.608, "TASK": 0.599, "LAK": 0.597}], "agreement": {"margin": 0.05, "all methods": {"on_each_member's_sign": {"agree": 3, "disagree": 0}, "on_each_pair's_order": {"agree": 3, "disagree": 0}}, "TASK against r²SCAN": {"on_each_member's_sign": {"agree": 3, "disagree": 0}, "on_each_pair's_order": {"agree": 3, "disagree": 0}, "mean_difference": -0.001, "mean_absolute_difference_as_percent_of_the_mean_size": 1.1, "mean_absolute_difference_in_changes_between_members_as_percent_of_their_mean_size": 7.6}, "LAK against r²SCAN": {"on_each_member's_sign": {"agree": 3, "disagree": 0}, "on_each_pair's_order": {"agree": 3, "disagree": 0}, "mean_difference": -0.00367, "mean_absolute_difference_as_percent_of_the_mean_size": 0.9, "mean_absolute_difference_in_changes_between_members_as_percent_of_their_mean_size": 5.7}}}, {"quantity": "the electrons' optical mass over that of the undoped host's rigid bands with as many, less one, in %", "methods_and_checks": ["Plane-wave PAW calculations in VASP 6.6.1 (our patched build) of ordered supercells with the undoped lattice, on r²SCAN's structures (with rVV10 in a layered host), with no spin–orbit coupling. Our own script unfolds their bands onto the host's. Between two shapes of cell, for 120 donors and acceptors in r²SCAN, the dopant's effect on the Fermi level differed by a median of 0.006 eV (2% of its depth), and for one in ten by over 0.04 eV (9%). Its effect on the mass differed by under 4% of the mass for nine in ten."], "members": [{"member": "4% of the Zn sites (4.9×10²⁰ cm⁻³)", "r²SCAN": -4.0, "TASK": -6.0, "LAK": -4.0}, {"member": "6.25% of the Zn sites (7.7×10²⁰ cm⁻³)", "r²SCAN": 0.0, "TASK": -1.0, "LAK": 0.0}, {"member": "11.1% of the Zn sites (1.4×10²¹ cm⁻³)", "HSE06": -8.0, "r²SCAN": -4.0, "TASK": -6.0, "LAK": -4.0}], "agreement": {"margin": 8.0, "all methods": {"on_each_member's_sign": {"agree": 0, "disagree": 0, "too_close_to_tell": 3}, "on_each_pair's_order": {"agree": 0, "disagree": 0, "too_close_to_tell": 3}}, "TASK against r²SCAN": {"on_each_member's_sign": {"agree": 0, "disagree": 0, "too_close_to_tell": 3}, "on_each_pair's_order": {"agree": 0, "disagree": 0, "too_close_to_tell": 3}, "mean_difference": -1.67, "mean_absolute_difference_as_percent_of_the_mean_size": null, "mean_absolute_difference_in_changes_between_members_as_percent_of_their_mean_size": null}, "LAK against r²SCAN": {"on_each_member's_sign": {"agree": 0, "disagree": 0, "too_close_to_tell": 3}, "on_each_pair's_order": {"agree": 0, "disagree": 0, "too_close_to_tell": 3}, "mean_difference": 0.0, "mean_absolute_difference_as_percent_of_the_mean_size": null, "mean_absolute_difference_in_changes_between_members_as_percent_of_their_mean_size": null}}}, {"quantity": "the rise of the vertical absorption edge with electrons, at the undoped lattice, in eV", "methods_and_checks": ["Plane-wave PAW calculations in VASP 6.6.1 (our patched build) of ordered supercells with the undoped lattice, on r²SCAN's structures (with rVV10 in a layered host), with no spin–orbit coupling. Our own script unfolds their bands onto the host's. None of these functionals has the carriers' dynamical screening, which narrows a real doped crystal's gap, and only the hybrid has part of their exchange. The rise of the absorption edge, or of the Fermi level over the valence edge, missed our check: for 10 donors in oxides and GaN, HSE06's was always above the measured one, by a median of 0.24 eV, or 82%, and the meta-GGAs' by 0.23 to 0.29 eV. It had the right order in 39 of the 41 pairs of one lab's samples that differ by over 0.05 eV."], "members": [{"member": "4% of the Zn sites (4.9×10²⁰ cm⁻³)", "r²SCAN": 1.086, "TASK": 0.979, "LAK": 1.062}, {"member": "6.25% of the Zn sites (7.7×10²⁰ cm⁻³)", "r²SCAN": 1.404, "TASK": 1.281, "LAK": 1.385}, {"member": "11.1% of the Zn sites (1.4×10²¹ cm⁻³)", "HSE06": 1.724, "r²SCAN": 1.845, "TASK": 1.698, "LAK": 1.837}], "agreement": {"margin": 0.03, "all methods": {"on_each_member's_sign": {"agree": 3, "disagree": 0}, "on_each_pair's_order": {"agree": 3, "disagree": 0}}, "TASK against r²SCAN": {"on_each_member's_sign": {"agree": 3, "disagree": 0}, "on_each_pair's_order": {"agree": 3, "disagree": 0}, "mean_difference": -0.126, "mean_absolute_difference_as_percent_of_the_mean_size": 8.7, "mean_absolute_difference_in_changes_between_members_as_percent_of_their_mean_size": 5.3}, "LAK against r²SCAN": {"on_each_member's_sign": {"agree": 3, "disagree": 0}, "on_each_pair's_order": {"agree": 3, "disagree": 0}, "mean_difference": -0.017, "mean_absolute_difference_as_percent_of_the_mean_size": 1.2, "mean_absolute_difference_in_changes_between_members_as_percent_of_their_mean_size": 2.1}}}, {"quantity": "the lattice's mean linear strain over the dopants' density, in Å³", "methods_and_checks": ["r²SCAN in VASP 6.6.1 (our patched build): the stress of an ordered supercell, relaxed at the undoped lattice, over the host's stiffness. Against measured lattices, for 17 dopants in Si, Ge, diamond, GaAs, GaSb and two oxides, the median error in the strain over the dopants' density was 0.25 Å³, or 9%, with every sign right, which passed our check. In those oxides, Nb's in SrTiO₃ was 1% too large, and Sn's in In₂O₃ 37% too small. It has no layered host."], "members": [{"member": "4% of the Zn sites (4.9×10²⁰ cm⁻³)", "r²SCAN": 2.92}, {"member": "6.25% of the Zn sites (7.7×10²⁰ cm⁻³)", "r²SCAN": 2.83}, {"member": "11.1% of the Zn sites (1.4×10²¹ cm⁻³)", "r²SCAN": 2.7}, {"member": "25% of the Zn sites (3.1×10²¹ cm⁻³)", "note": "It lowers its site's symmetry to the point group m. Here the host is distorted throughout the cell, which changes its bands too. In HSE06, r²SCAN, TASK and LAK a band edge isn't well defined.", "r²SCAN": 0.88}]}]}